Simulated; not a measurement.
{"formula": "Sb2O3", "space_group": "Fd-3m", "property": "relaxed structure and ground state", "method": {"name": "r²SCANh", "program": "dft", "in_general": "The crystal is relaxed with density functional theory in a plane-wave PAW code, using r²SCANh, a hybrid of r²SCAN with a tenth of exact exchange, with spin. DFT starts from a learned potential's guess (PET-MAD or PET-OMat) where that lies near the starting structure, and from the starting structure too where the guess goes far. A few collinear magnetic orders are tried wherever a moment survives, and the relaxation keeps the starting symmetry unless such an order lowers it. All this is at 0 K, for perfectly ordered crystals, without zero-point energy, spin–orbit coupling, a Hubbard U or long-range dispersion forces. Here r²SCAN relaxes each crystal first and searches its magnetic orders. r²SCANh then relaxes it again on a coarser k-mesh, and its energy is corrected to the usual mesh by the change that r²SCAN shows between the two. That leaves an error of about 2 meV per atom in an insulator, and up to 20 in a metal. Where both functionals give a crystal no moments and a gap of over 0.15 eV, and r²SCAN shows that the coarser mesh displaces its structure, that is corrected in the same way."}, "values": {"volume_Å3_per_atom": 18.05, "density_g_per_cm3": 5.36, "formation_energy_eV_per_atom": -1.395, "band_gap_eV": 4.35, "least_direct_gap_eV": 4.52, "magnetic_order": "none"}, "structure": {"origin_choice": 2, "cell": {"a": 11.303}, "sites": [["Sb", "32e", 0.238, 0.238, 0.238], ["O", "48f", 0.308, 0.125, 0.125]], "relaxed_in": "r²SCANh", "starting_structure": "a measured one from the Crystallography Open Database", "before_relaxation": {"space_group": "Fd-3m", "origin_choice": 2, "cell": {"a": 11.152}, "sites": [["Sb", "32e", 0.2397, 0.2397, 0.2397], ["O", "48f", 0.3113, 0.125, 0.125]]}}, "measured": ["Measured at an unlisted temperature: a = 11.152 Å (Svensson, Acta Crystallographica B, 1975; COD 9007609). The relaxed volume is 4.1% larger. In the measured cell, the relaxed fractional coordinates put every atom within 0.04 Å of its measured place."], "notes_on_the_results": {"notes": ["Relaxed Sb₂O₃: space group Fd-3m, 20 atoms in the primitive cell, 18.05 Å³ per atom, 5.36 g/cm³", "Neighbours: Sb has 3 O at 1.97 Å [SbO₃ trigonal pyramid]. O has 2 Sb at 1.97 Å (133° apart). The shortest Sb–Sb distance is 3.61 Å.", "The strongest bonds, judged by their lengths, form separate Sb₄O₆ groups, and the shortest contact between those is Sb–O at 2.99 Å.", "Formation energy: −1.395 eV per atom, from rhombohedral Sb (space group R-3m) and O₂ molecules.", "Magnetism: no moments.", "r²SCAN had relaxed the crystal to 18.03 Å³ per atom.", "Band gap (r²SCANh): 4.35 eV, indirect, from L to Γ. The least direct gap is 4.52 eV, at a point near k = (0.24, 0, 0). On this structure r²SCAN's gap is 3.71 eV, from a point near k = (0.67, 0.67, 0) to Γ, and its least direct gap is 3.89 eV. Here k is in the reciprocal axes of the conventional cell."]}, "run_times": {"this_calculation": ["r²SCAN single point, 3 runs (20 atoms): from 5 s (2×2×2 k-mesh) to 9 s (3×3×3 k-mesh, spin-polarised) on 4 vCPUs (AMD EPYC), summing to 20 s.", "r²SCAN relaxation (20 atoms, 3×3×3 k-mesh, 7 steps): 7 s on 4 vCPUs (AMD EPYC).", "r²SCAN relaxation (20 atoms, 5×5×5 k-mesh, 2 steps): 4 s on 16 vCPUs (AMD EPYC).", "r²SCANh relaxation (20 atoms, 2×2×2 k-mesh, 5 steps): 22 s on 16 vCPUs (Intel Xeon).", "r²SCAN single point with band energies, 2 runs (20 atoms, 3×3×3 k-mesh): 7 s (bands at 21 k-points) and 7 s (bands at 19 k-points) on 4 vCPUs (AMD EPYC).", "r²SCANh single point with band energies (20 atoms, 16 k-points, bands at 3 k-points): 16 s on 16 vCPUs (AMD EPYC).", "Together these used 14 vCPU-minutes."]}}